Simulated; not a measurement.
{"formula": "V5O9", "space_group": "P-1", "property": "relaxed structure and ground state", "method": {"name": "PBE", "program": "VASP 6.6.1", "in_general": "The crystal is relaxed with density functional theory in VASP, a plane-wave PAW code, using PBE, a GGA functional, with spin. DFT starts from a learned potential's guess (PET-MAD or PET-OMat) where that lies near the starting structure, and from the starting structure too where the guess goes far. A few collinear magnetic orders are tried wherever a moment survives, and the relaxation keeps the starting symmetry unless such an order lowers it. All this is at 0 K, for perfectly ordered crystals, without zero-point energy, spin–orbit coupling, a Hubbard U or long-range dispersion forces. VASP gives the energies, forces and stresses, and our own optimiser moves the atoms and the cell, with the stress corrected for the finite cutoff.", "caveats": ["The ground state's runs didn't search the filling of the open d or f shell, so a state of lower energy, perhaps with a gap, may have been missed."]}, "structure": {"cell": {"a": 5.509, "b": 7.057, "c": 8.401, "alpha": 69.26, "beta": 75.21, "gamma": 70.67}, "sites": [["V", "1a", 0, 0, 0], ["V", "1c", 0, 0.5, 0], ["V", "2i", 0.2836, 0.1719, 0.5806], ["V", "2i", 0.2802, 0.6744, 0.5756], ["V", "2i", 0.3426, 0.6663, 0.2031], ["V", "2i", 0.3436, 0.1604, 0.2062], ["O", "2i", 0.0273, 0.6858, 0.7594], ["O", "2i", 0.0608, 0.7062, 0.4211], ["O", "2i", 0.0908, 0.6933, 0.0774], ["O", "2i", 0.2575, 0.9652, 0.1394], ["O", "2i", 0.2858, 0.9927, 0.7999], ["O", "2i", 0.3112, 0.9702, 0.4599], ["O", "2i", 0.3739, 0.3472, 0.9782], ["O", "2i", 0.4105, 0.3517, 0.3214], ["O", "2i", 0.4152, 0.3671, 0.6334]], "relaxed_in": "PBE", "starting_structure": "a measured one from the Crystallography Open Database", "before_relaxation": {"space_group": "P-1", "cell": {"a": 5.472, "b": 7.002, "c": 8.352, "alpha": 69.5, "beta": 75.09, "gamma": 71.01}, "sites": [["V", "1a", 0, 0, 0], ["V", "1c", 0, 0.5, 0], ["V", "2i", 0.2776, 0.1763, 0.5753], ["V", "2i", 0.2829, 0.6731, 0.5795], ["V", "2i", 0.3466, 0.6634, 0.203], ["V", "2i", 0.35, 0.1549, 0.208], ["O", "2i", 0.0272, 0.6879, 0.7593], ["O", "2i", 0.063, 0.7005, 0.4184], ["O", "2i", 0.085, 0.6939, 0.0793], ["O", "2i", 0.2566, 0.9657, 0.1373], ["O", "2i", 0.2822, 0.9892, 0.8004], ["O", "2i", 0.3109, 0.9667, 0.4596], ["O", "2i", 0.3743, 0.3509, 0.977], ["O", "2i", 0.4056, 0.3499, 0.3226], ["O", "2i", 0.4173, 0.3655, 0.6333]]}}, "values": {"volume_Å3_per_atom": 10.17, "density_g_per_cm3": 4.65, "formation_energy_eV_per_atom": -2.347, "band_gap_eV": 0.0, "magnetic_order": "ferromagnetic", "net_spin_moment_μB_per_formula_unit": 7.0, "largest_atomic_spin_moment_μB": 1.24}, "measured": ["Measured at an unlisted temperature: a = 5.472 Å, b = 7.002 Å, c = 8.352 Å, α = 69.50°, β = 75.09° and γ = 71.01° (Journal of Solid State Chemistry, 1991; COD 1008536). The relaxed volume is 1.8% larger. In the measured cell, the relaxed fractional coordinates put every atom within 0.06 Å of its measured place."], "notes_on_the_results": {"notes": ["Relaxed V₅O₉: space group P-1, 28 atoms in the primitive cell, 10.17 Å³ per atom, 4.65 g/cm³", "Neighbours: V1, V2, V3, V4, V5 and V6 have 6 O at 1.80 to 2.17 Å [VO₆ octahedron, uneven bonds, angles 77 to 106°]. O1, O2, O3, O4, O5 and O7 have 3 V at 1.80 to 2.11 Å. O6 and O9 have 4 V at 1.97 to 2.13 Å. O8 has 4 V (2 at 2.03, 1 at 2.08 and 1 at 2.17 Å). The shortest V–V distance is 2.79 Å.", "Formation energy: −2.347 eV per atom, from bcc V (space group Im-3m) and O₂ molecules.", "Magnetism: ferromagnetic, with a net moment of 7.00 μB per formula unit (μ₀M = 0.573 T). The moments within atomic spheres, whose radii are about 0.4 of each atom's shortest bond and so grow with it, are V1 1.21, V2 1.24, V3 0.94, V4 1.04, V5 1.08, V6 1.17, O1 −0.08, O2 −0.07, O3 −0.06, O4 −0.08, O5 −0.06, O7 −0.07 μB.", "This is the lowest state found from 24 collinear starts. On the structure relaxed from parallel spins, rougher runs with fewer k-points give the states these energies in meV per V, by the share of pairs that are opposed: parallel, 0; all of V3–V4 at 2.79 Å, none of V3–V6 at 2.94 Å, none of V4–V5 at 3.01 Å, all of V3–V4 at 3.38 Å, none of V2–V4 at 3.46 Å and none of V4–V6 at 3.49 Å, +29; none of V3–V4 at 2.79 Å, all of V3–V6 at 2.94 Å, none of V4–V5 at 3.01 Å, none of V3–V4 at 3.38 Å, none of V2–V4 at 3.46 Å and none of V4–V6 at 3.49 Å, +39. With each relaxed and with the full k-points, the best other state lies 23 meV per V higher. The list leaves out further states, from +41 up.", "Band gap (PBE): none, so it is a metal. The density of states at the Fermi level, averaged over about 0.1 eV, is 0.45 per eV per atom. Its spin polarisation is 100%, in favour of the majority spin. It is a half-metal: the minority spin has a gap of 2.70 eV, with the Fermi level 2.46 eV above the gap's lower edge."]}, "run_times": {"this_calculation": ["The learned potential PET-OMat, first guess at the structure, which DFT may not use (28 atoms): 11 s on 4 vCPUs (AMD EPYC).", "VASP, PBE single point, 31 runs: from 2.3 min (28 atoms, 60 k-points, light settings) to 5.3 h (56 atoms, 30 k-points, spin-polarised, light settings) on 32 vCPUs, summing to 22 h.", "The learned potential PET-OMat, finite-difference Hessian to precondition DFT's relaxation, 4 runs: from 14 s (28 atoms) to 22 s (56 atoms) on 4 vCPUs (AMD EPYC), summing to 78 s.", "VASP, PBE relaxation, 3 runs (spin-polarised): from 52 min (28 atoms, 90 k-points, 6 steps) to 4.5 h (56 atoms, 40 k-points, 7 steps) on 32 vCPUs (AMD EPYC), summing to 9.5 h.", "VASP, PBE relaxation, unfinished (56 atoms, 40 k-points, spin-polarised): 10 h on 32 vCPUs (AMD EPYC).", "VASP, PBE single point with band energies (28 atoms, 168 k-points, bands at 301 k-points, spin-polarised): 56 min on 32 vCPUs (Intel Xeon).", "Together these used 1353 vCPU-hours."]}}